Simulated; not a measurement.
{"formula": "Mg7NiO8", "space_group": "P4/mmm", "property": "surface energy and band edges", "of": {"face": "(0 0 1)", "terminations": ["MgNiO2, with Mg2O2 at 2.09 Å beneath it as cut", "Mg2O2, with Mg2O2 at 2.10 Å and Mg2O2 at 4.21 Å beneath it as cut"]}, "method": {"name": "r²SCAN+U (U = 2.4 eV on Ni) on a slab, with HSE06 for the band edges that are marked so", "program": "dft", "known_error": "Magnets with a gap are untested, and on ten faces of other crystals ionisation energies were on average 0.8 eV too low in r²SCAN and 0.4 eV off in HSE06, and up to 1.7 and 1.1 too low. No slab in those tests had a U."}, "notes": ["The slab was started in the crystal's magnetic order, and no other was tried at the face.", "The band edges are the crystal's own, and leave out the face's states in the gap, which either side may hold.", "The moments are sizes, for each element's outermost atoms, however deep those lie. Each is within a sphere whose radius is about 0.4 of its atom's shortest bond, so a change in that bond at the face changes the value by that alone.", "The cut breaks 17.0 Mg–O (2.09 Å) and 5.7 Ni–O (2.11 Å) bonds per nm², for the two new faces together.", "The slab's two sides differ, so its energy and stress are their means, and any pair of numbers is in the order of the terminations.", "With a U, the d or f electrons at a face may have several states, and no other was sought.", "The slab is bare and stoichiometric. A learned potential (PET-OMat) chose its cut and starting positions, from which r²SCAN+U relaxed it, with its middle held. A reconstruction may have been missed.", "The remaining notes are on the crystal's structure and ground state.", "In our tests on oxides of divalent Mn or Ni, the gap in r²SCAN with a U was mostly too narrow, by up to 1.8 eV.", "r²SCAN+U can choose the wrong magnetic order, or give one to a crystal that really has none."], "structure": {"cell": {"a": 4.203, "c": 8.399}, "sites": [["Mg", "1a", 0, 0, 0], ["Mg", "1b", 0, 0, 0.5], ["Mg", "1c", 0.5, 0.5, 0], ["Mg", "4i", 0, 0.5, 0.2513], ["Ni", "1d", 0.5, 0.5, 0.5], ["O", "2e", 0, 0.5, 0.5], ["O", "2f", 0, 0.5, 0], ["O", "2g", 0, 0, 0.2508], ["O", "2h", 0.5, 0.5, 0.2491]], "relaxed_in": "r²SCAN+U (U = 2.4 eV on Ni)", "starting_structure": "a calculated one, made by putting other elements into a structure from the Materials Project or the Crystallography Open Database and relaxing it with the learned potential PET-OMat", "slab": {"atoms": 96, "thickness_A": 25.2, "surface_cell": {"a": 5.94, "b": 5.94, "gamma": 90.0}}}, "values": {"mean_surface_energy_J_per_m2": 1.14, "ionisation_energy_eV": [5.41, 5.04], "electron_affinity_eV": [1.32, 0.96], "ionisation_energy_hse06_eV": [5.98, 5.66], "electron_affinity_hse06_eV": [0.66, 0.33], "filled_surface_states_above_valence_top_eV": 0.2, "empty_surface_states_below_conduction_bottom_eV": 0.59, "mean_tensile_surface_stress_averaged_over_directions_N_per_m": 3.5, "outer_atoms_move_out_from_slab_middle_A": [{"Mg": -0.01, "Ni": -0.05, "O": 0.01}, {"O": 0.02, "Mg": -0.03}], "moment_within_spheres_of_topmost_atoms_μB": [{"Ni": 1.65}, {"Ni": 1.66}], "their_moment_within_spheres_in_the_crystal_μB": [{"Ni": 1.66}, {"Ni": 1.66}]}, "ground_state": {"method": "r²SCAN+U", "program": "dft", "energy_above_hull_meV_per_atom": 1, "magnetic_order": "antiferromagnetic"}, "notes_on_the_results": {"notes": ["Another cut of this face gives 1.07 J/m², as the mean of its two sides."]}, "run_times": {"this_property": ["The learned potential PET-OMat, first guess at the structure, which DFT may not use (32 atoms): 8 s on 4 vCPUs (AMD EPYC).", "The learned potential PET-OMat, screening and relaxations of candidate slabs, 5 runs: from 12 s (at most 96 atoms) to 4.0 min (at most 200 atoms, 7 faces) on 16 vCPUs (AMD EPYC), summing to 7.3 min.", "r²SCAN+U single point, 15 runs (spin-polarised): from 11 s (32 atoms, 108 k-points) to 4.0 min (160 atoms, 9 k-points, cell with vacuum) on 16 vCPUs, summing to 19 min.", "r²SCAN+U single point, 4 runs (spin-polarised): from 11 s (32 atoms, 48 k-points) to 59 s (64 atoms, 16 k-points, cell with vacuum) on 4 vCPUs, summing to 2.2 min.", "r²SCAN+U single point, 4 runs (256 atoms, 9 k-points, spin-polarised, cell with vacuum): 4.8 to 7.1 min each on 32 vCPUs (AMD EPYC), summing to 24 min.", "r²SCAN+U relaxation in a fixed cell (64 atoms, 9 k-points, spin-polarised, cell with vacuum, 4 steps): 31 s on 4 vCPUs (AMD EPYC 9R45).", "r²SCAN+U relaxation in a fixed cell, 8 runs (spin-polarised, cell with vacuum): from 26 s (96 atoms, 9 k-points, 4 steps) to 3.4 min (256 atoms, 2 k-points, 4 steps) on 16 vCPUs (AMD EPYC), summing to 13 min.", "r²SCAN+U relaxation in a fixed cell (64 atoms, 9 k-points, spin-polarised, cell with vacuum, 4 steps): 5 s on one H100 GPU.", "r²SCAN+U single point with band energies, 3 runs (spin-polarised, cell with vacuum): from 80 s (96 atoms, 16 k-points, bands at 17 k-points) to 3.6 min (160 atoms, 9 k-points, bands at 16 k-points) on 16 vCPUs (AMD EPYC), summing to 6.7 min.", "r²SCAN+U single point with band energies (32 atoms, 32 k-points, bands at 1 k-point, spin-polarised): 16 s on 4 vCPUs (AMD EPYC).", "r²SCAN+U single point with band energies, 2 runs (256 atoms, 9 k-points, bands at 15 k-points, spin-polarised, cell with vacuum): 15 to 16 min each on 32 vCPUs (AMD EPYC).", "HSE06 single point with band energies (32 atoms, 32 k-points, bands at 2 k-points, spin-polarised): 47 s on 16 vCPUs (AMD EPYC).", "HSE06 single point, 2 runs (64 atoms, 9 k-points, spin-polarised, cell with vacuum): 43 to 45 min each on 16 vCPUs (AMD EPYC).", "HSE06 single point, 3 runs (spin-polarised, cell with vacuum): from 52 min (96 atoms, 4 k-points) to 5.4 h (160 atoms, 2 k-points) on 32 vCPUs, summing to 11 h.", "Together these used 424 vCPU-hours and 5 s of an H100.", "These runs were for 5 cuts of its faces together."]}}